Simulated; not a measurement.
{"formula": "Na3Sc2SbTe6", "space_group": "C2/m", "property": "spin–orbit splittings at the band edges", "method": {"name": "r²SCAN with spin–orbit coupling", "program": "dft", "known_error": "In our tests on 11 semiconductors with no atom heavier than tellurium, r²SCAN's split-off energies were typically 5% under the measured ones (in Carrier and Wei, arXiv:cond-mat/0403409), while its gaps are usually too narrow, and its spin splittings have had only one test against measurement (Sakano et al., arXiv:1205.3005)."}, "notes": ["The bands, and so the gap, were made self-consistent with spin–orbit coupling, with no atom moved.", "The crystal has an inversion, which with time reversal keeps every level twofold, so no band's spins are split.", "Coordinates of k are in the reciprocal axes of the conventional cell.", "The remaining notes are on the crystal's structure and ground state.", "The gap in r²SCAN+rVV10 is typically 20 to 30% too narrow, by our tests."], "structure": {"cell": {"a": 7.419, "b": 12.868, "c": 7.793, "beta": 108.57}, "sites": [["Na", "2a", 0, 0, 0], ["Na", "4g", 0, 0.3395, 0], ["Sc", "4h", 0, 0.1675, 0.5], ["Sb", "2d", 0, 0.5, 0.5], ["Te", "4i", 0.2317, 0, 0.7236], ["Te", "8j", 0.2465, 0.3289, 0.7255]], "relaxed_in": "r²SCAN+rVV10", "starting_structure": "a calculated one from the Alexandria database"}, "values": {"r²SCAN_gap_without_the_coupling_eV": 1.56, "r²SCAN_gap_with_the_coupling_eV": 1.46, "valence_top_at": "near k = (0.17, 0, −0.08)", "conduction_bottom_at": "zone-boundary point k = (0, 1, 0)", "valence_spin_splitting_meV": 0, "valence_spin_splitting_coefficient_α_eV_Å": 0, "conduction_spin_splitting_meV": 0, "conduction_spin_splitting_coefficient_α_eV_Å": 0}, "ground_state": {"method": "r²SCAN+rVV10", "program": "dft", "energy_above_hull_meV_per_atom": 2, "magnetic_order": "none"}, "notes_on_the_results": {"notes": ["Without the coupling, neither edge is a threefold level that lies clear of the other bands, so no split-off energy is given."]}, "run_times": {"this_property": ["r²SCAN single point, 2 runs (12 atoms): 8 s (3×3×3 k-mesh) and 17 s (5×5×5 k-mesh) on 4 vCPUs (Intel Xeon).", "r²SCAN single point with band energies, 2 runs (12 atoms, 3×3×3 k-mesh): 9 s (bands at 58 k-points) and 12 s (bands at 70 k-points) on 16 vCPUs (Intel Xeon).", "r²SCAN single point with band energies, 2 runs (12 atoms, 3×3×3 k-mesh): 18 s (bands at 15 k-points) and 23 s (bands at 30 k-points) on 4 vCPUs (Intel Xeon).", "r²SCAN+SOC single point with band energies (12 atoms, 3×3×3 k-mesh, with a search for the band edges over many further k-points): 17 s on 16 vCPUs (Intel Xeon).", "Together these used 15 vCPU-minutes."]}}